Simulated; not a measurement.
{"formula": "CsIO4", "space_group": "Pnma", "property": "band gap under pressure", "method": {"name": "r²SCAN, from cells of slightly less and more volume with the shape and atoms relaxed, at 0 K", "program": "dft", "known_error": "In our tests of r²SCAN on nine mostly stiff crystals without moments, the gap's dE/d ln V was on average 1.0 eV from the measured one and its dE/dP 7 meV per GPa, though a soft crystal's error per GPa can be many times that."}, "notes": ["The slopes leave out spin–orbit coupling, which can change them.", "The remaining notes are on the crystal's structure and ground state.", "The gap in r²SCAN is typically 20 to 30% too narrow, by our tests."], "caution": "Some of these results are doubtful; see the notes after them.", "values": {"gap_slope_with_pressure_meV_per_GPa": -14.5, "gap_slope_with_log_volume_eV": 0.24, "least_direct_gap_slope_with_log_volume_eV": 0.23, "hydrostatic_bulk_modulus_GPa": 16.4}, "structure": {"cell": {"a": 5.821, "b": 6.063, "c": 14.426}, "sites": [["Cs", "4c", 0.0214, 0.25, 0.1298], ["I", "4c", 0.4592, 0.25, 0.8835], ["O", "4c", 0.1359, 0.25, 0.5162], ["O", "4c", 0.1646, 0.25, 0.9164], ["O", "8d", 0.0171, 0.0107, 0.6834]], "relaxed_in": "r²SCAN", "starting_structure": "a measured one from the Crystallography Open Database"}, "ground_state": {"method": "r²SCAN", "program": "dft", "energy_above_hull_meV_per_atom": 108, "band_gap_eV": 3.36, "band_gap_with_spin_orbit_eV": 3.36, "magnetic_order": "none"}, "notes_on_the_results": {"notes": ["With 2% less and more volume (steps of 0.02 in ln V), and the shape and atoms relaxed, the pressure changes by +0.35 and −0.31 GPa, which is a bulk modulus of 16.4 GPa. Each 1% of volume changes a by 0.52%, b by 0.17% and c by 0.31%.", "The r²SCAN gap changes by −5 meV when squeezed and by +5 meV when stretched, so dE/d ln V is 0.24 eV and dE/dP is −14.5 meV per GPa.", "The gap stays direct, so the least direct gap has nearly the same slope.", "A slope of under 1 eV in the volume is within the method's error, so even its sign is unsure."]}, "run_times": {"this_property": ["r²SCAN relaxation in a fixed cell, 8 runs (24 atoms, 80 k-points): from 12 s (1 step) to 30 s (5 steps) on 16 vCPUs (AMD EPYC), summing to 3.0 min.", "r²SCAN single point with band energies, 3 runs (24 atoms, 18 k-points, bands at 46 k-points): 11 to 12 s each on 16 vCPUs (AMD EPYC), summing to 35 s.", "Together these used 57 vCPU-minutes."]}}